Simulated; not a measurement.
{"step": "SiF2I* → SiFI* + F*", "face": "Ti₅Si₃(0001)", "about": "Part of a network of reactions for the thermal atomic layer deposition of Ti5Si3 on itself. The slab was cut from the crystal at rev-vdW-DF2's lattice (a = 7.444, c = 5.105 Å), and is 7.7 Å thick, with its lowest 53% of atoms held and Si and Ti outermost. In rev-vdW-DF2 it had the lowest surface energy of 13 endings of 3 low-index faces that aren't polar, each in its smallest cell, at chemical potentials midway between those of the film's equilibria with its two neighbouring solids. It's a magnet in rev-vdW-DF2, with up to 0.3 μB on an atom, and the learned potentials that proposed its structures take no spin. In rev-vdW-DF2's tests of this slab with Cl, CO and an adatom, a finer k-mesh than the energies' moved an energy of adsorption by up to 0.005 eV (0.2%), and more held layers by 0.08 eV (3.8%), where the percentages are of those energies' mean size. The moments lie in the slab's held underside, and the calculated crystal has none. They vary by a few μB a cell with the method and the k-mesh, at little cost in energy. r²SCAN+rVV10 would make the clean slab a stronger magnet, and 10 meV an atom lower than without spin, but that state isn't used.", "method": "Plane-wave PAW DFT in our DFT code. rev-vdW-DF2 made the structures and vibrations, from starts that learned potentials proposed, and r²SCAN+rVV10, optB88-vdW and RPBE are single points on those structures. optB88-vdW is close kin to rev-vdW-DF2, so their agreement shows little, and RPBE has no dispersion, so it binds large fragments too weakly. A star marks what is adsorbed. Each fragment is alone in its cell on a clean face, where a film that grows is crowded and rough. Energies are electronic, with no zero-point energy unless they say so. The slab is Ti54Si36, with its lowest 48 atoms held, in a cell of 1.44 nm² by 25 Å, with a dipole correction. Its k-mesh is 2×2 shifted for structures and 3×3 shifted for energies, which are extrapolated from a Gaussian smearing of 0.2 eV. Each energy had a search for lower electronic states. rev-vdW-DF2's also tested for a magnet, and the other methods have spin only where it found one. Wavenumbers are with the slab held still, so by the reduced mass the stretch of a bond to one of its atoms is too low, by up to about half where that atom is much the lighter. Reactants and products are each at their lowest found, and apart, from runs that aren't among those timed here. Atoms count as bonded within 1.22 times the sum of their covalent radii plus 0.1 Å, and hollows of different stacking aren't told apart.", "search": "The learned potential PET-MAD began 18 scans and 40 guesses with the bonds half made, and refined the lowest, which it also tried at 24 other places. Another learned potential climbed from 32 copies of the lowest tops. DFT tried 3 of the lowest paths, and a lower one may exist. Moves between sites and conformers are taken to be faster than the step. One calculator jumped between all these structures, which is the likely cause of any warning on its trajectory's energy.", "known_errors": ["Against 15 barriers of small molecules on Ru, Rh, Ir and NiAl, derived from measurements (three are those of functionals that match molecular beams, one of them RPBE), the mean absolute error was 0.41 eV (46% of the mean size) in rev-vdW-DF2, 0.50 (55%) in r²SCAN+rVV10, 0.35 (39%) in optB88-vdW and 0.16 (18%) in RPBE. On average rev-vdW-DF2 put the 7 from the gas 0.56 eV (77%) too low, the 5 splittings on the surface 0.29 eV (31%) too low and the 3 recombinations 0.28 eV (22%) too high. In rev-vdW-DF2, 29 differences between them of over 0.2 eV (0.87 on average) were 58% off, and 86% had the right sign. So rev-vdW-DF2 missed our pass mark (0.2 eV and 25%, with differences under 50% off and 85% right in sign). RPBE met it. Trends between faces are barely tested. No measured case had a halogen, a precursor or a large ligand, or was on Mo or a silicide.", "A random 162 steps were searched again on PET-MAD alone, about three times as hard and from another seed. In rev-vdW-DF2 its top was over 0.1 eV lower (about 14% of a typical barrier) in 24, and that much higher in 11. Only 10 of the lower ones were converged saddles that lead to the products, and those were at most 0.5 eV lower.", "As a test of the program alone, VASP made r²SCAN+rVV10 single points on the same structures for 1099 steps of smaller fragments without spin. Its barriers differed from our DFT code's by a mean 0.004 eV (0.6% of their mean size), and by at most 0.03."], "outcome": "The top is a saddle that was converged on DFT's forces, with a negative curvature along its mode. DFT relaxations from its two sides gave the structures before and after it. Those could stop at 0.05 eV/Å, so either may be a shelf and no true minimum.", "top_above_the_reactants_eV": {"r²SCAN+rVV10": 0.65, "optB88-vdW": 0.49, "RPBE": 0.47}, "reaction_energy_eV": {"rev-vdW-DF2": -1.11, "r²SCAN+rVV10": -1.08, "optB88-vdW": -1.1, "RPBE": -0.82, "range": "0.29 eV, 28% of their mean size (0.03 eV without RPBE)", "signs": "agree"}, "rates": {"about": "By transition-state theory, at kT/h over the highest in free energy of the top and the two sides, with no tunnelling, diffusion or count of equivalent paths. Where two fragments meet, a constant is per site, and is to be multiplied by both coverages. The adsorbate's atoms vibrate harmonically on a rigid slab, with imaginary modes and those under 50 cm⁻¹ raised to that, which understates the entropy of what is loosely bound.", "°C": [200, 300, 400], "forward": {"rev-vdW-DF2_zero_point_change_to_the_top_eV": -0.03, "rev-vdW-DF2_prefactor_over_the_top_at_300_°C_per_s": "5.9e+12", "log10_rate_constant_per_s": {"rev-vdW-DF2": [7.6, 8.6, 9.2], "r²SCAN+rVV10": [6.1, 7.3, 8.1], "optB88-vdW": [7.8, 8.7, 9.3], "RPBE": [8.0, 8.8, 9.5], "range": [1.9, 1.5, 1.4], "range_without_RPBE": [1.7, 1.4, 1.2]}}, "backward": {"rev-vdW-DF2_zero_point_change_to_the_top_eV": -0.01, "rev-vdW-DF2_prefactor_over_the_top_at_300_°C_per_s": "2.1e+13", "log10_rate_constant_per_s": {"rev-vdW-DF2": [-3.8, -0.8, 1.3], "r²SCAN+rVV10": [-5.0, -1.8, 0.5], "optB88-vdW": [-3.5, -0.6, 1.5], "RPBE": [-0.3, 2.1, 3.8], "range": [4.7, 3.9, 3.3], "range_without_RPBE": [1.5, 1.2, 1.0]}}}, "in_rev-vdW-DF2": {"apart": {"SiF2I*": "F to 1 Ti (×2); Si to 3 Ti; I to 1 Ti", "F*": "F to 3 Ti", "SiFI*": "F to 1 Ti; Si to 3 Ti; I to 1 Ti"}, "along_the_path": {"before": {"eV_against_the_top_on_the_structures_mesh": -0.52, "parting_Si2–F3_Å": 1.68, "bonded": "Si to 3 Ti; F to 1 Ti; I to 1 Ti"}, "top": {"eV_against_the_top_on_the_structures_mesh": 0.0, "parting_Si2–F3_Å": 2.45, "bonded": "Si to 3 Ti; F to 1 Ti; I to 1 Ti"}, "after": {"eV_against_the_top_on_the_structures_mesh": 0.0, "parting_Si2–F3_Å": 2.69, "bonded": "Si to 3 Ti; F to 1 Ti; I to 1 Ti"}}, "at_the_top": {"bonds_to_the_slab_Å": {"Si2–Ti(s)": [2.4, 2.88, 2.98], "F3–Ti(s)": [1.83], "I4–Ti(s)": [2.84]}, "own_bonds_Å": {"F1–Si2": 1.61, "Si2–I4": 2.66}, "bader_charge_e": -1.17, "bader_charges_e": {"F1": -0.85, "Si2": 0.8, "F3": -0.68, "I4": -0.44}, "work_function_eV": {"clean": 4.54, "with_it": 5.01}, "d_band_centre_of_the_bonded_atoms_when_clean_eV": 0.95, "moment_of_the_cell_μB": {"clean": 2.07, "with_it": 2.82}, "largest_move_of_a_slab_atom_Å": 0.35, "wavenumbers_cm-1": "87i 38 41 92 100 137 157 166 215 280 525 822", "structure_Å": "F1 0.00 0.00 3.35; Si2 0.57 0.43 1.91; F3 1.22 -1.93 1.97; I4 2.97 1.11 2.80; Ti(s) 1.17 -1.78 0.15; Ti(s) -0.34 0.95 -0.25; Ti(s) 2.77 1.00 -0.03"}}, "doubts": ["Some of these results are doubtful; see the notes after them."], "notes_on_the_results": {"doubts": ["SiF2I* has no spin in r²SCAN+rVV10, which would make the slab a stronger magnet. Its energy includes rev-vdW-DF2's change with spin less the clean slab's, of -0.01 eV.", "SiF2I* had the program's warning on its electronic state: unconfirmed state.", "F* has no spin in r²SCAN+rVV10, which would make the slab a stronger magnet. Its energy includes rev-vdW-DF2's change with spin less the clean slab's, of -0.04 eV.", "F* had the program's warning on its electronic state: changed order, unconfirmed state.", "SiFI* has no spin in r²SCAN+rVV10, which would make the slab a stronger magnet. Its energy includes rev-vdW-DF2's change with spin less the clean slab's, of -0.01 eV.", "SiFI* had the program's warning on its electronic state: unconfirmed state.", "The top has no spin in r²SCAN+rVV10, which would make the slab a stronger magnet. Its energy includes rev-vdW-DF2's change with spin less the clean slab's, of -0.02 eV.", "The top had the program's warning on its electronic state: unconfirmed state."]}, "run_times": ["a search for a fragment's poses with the learned potential PET-MAD (94 atoms): 796 s on 16 vCPUs (Intel Xeon).", "a search for a step's saddles with the learned potential PET-MAD (94 atoms): 775 s on 16 vCPUs (Intel Xeon).", "rev-vdW-DF2 search for a saddle and its ends in our DFT code, with the learned potential PET-MAD choosing the steps, 2 runs (94 atoms): 1,700 to 13,341 s each on 16 vCPUs (AMD EPYC, Intel Xeon).", "rev-vdW-DF2 relaxation of a slab in our DFT code (90 atoms): 360 s on 16 vCPUs (AMD EPYC).", "rev-vdW-DF2 single point on a slab in our DFT code, with a search for lower electronic states, 5 runs (90 to 94 atoms): 38 to 9,352 s each on 16 vCPUs (AMD EPYC, Intel Xeon).", "r²SCAN+rVV10 single point on a slab in our DFT code, with a search for lower electronic states, 2 runs (90 to 94 atoms): 334 to 669 s each on 16 vCPUs (Intel Xeon).", "optB88-vdW single point on a slab in our DFT code, with a search for lower electronic states, 2 runs (90 to 94 atoms): 889 to 1,671 s each on 16 vCPUs (AMD EPYC).", "RPBE single point on a slab in our DFT code, with a search for lower electronic states, 2 runs (90 to 94 atoms): 1,175 to 1,294 s each on 16 vCPUs (AMD EPYC).", "searches for saddles and their ends with a learned potential, and not DFT (94 atoms): 31 s on one shared H100.", "rev-vdW-DF2 force constants of an adsorbate by finite differences in our DFT code (94 atoms): 1,862 s on 16 vCPUs (Intel Xeon)."]}